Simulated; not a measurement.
{"formula": "HfAl7", "space_group": "Fm-3m", "property": "plasma frequency and Fermi velocity", "method": {"name": "r²SCAN", "program": "The DFT code and BoltzTraP2 26.3.1", "known_error": "In our tests on 28 metals, its plasma frequencies missed the measured ones by 13% in the median and were mostly too high, most of all in the magnets Fe and FeSn, at 1.7 and 2.6 times the measured."}, "notes": ["BoltzTraP2 interpolated the bands from 2456 irreducible k-points. The sums over the Fermi surface are at 300 K, without spin–orbit coupling. The plasma frequency is Drude's, unscreened. All electrons are taken to have one mean free path λ, which isn't calculated. Correlations that make electrons heavier are left out."], "values": {"plasma_frequency_eV": 6.55, "rms_fermi_velocity_1e5_m_per_s": 7.78, "resistivity_times_mean_free_path_1e-16_ohm_m2": 9.65}, "structure": {"cell": {"a": 8.099}, "sites": [["Hf", "4a", 0, 0, 0], ["Al", "4b", 0.5, 0.5, 0.5], ["Al", "24d", 0, 0.25, 0.25]], "relaxed_in": "r²SCAN", "starting_structure": "a calculated one from the Alexandria database"}, "ground_state": {"method": "r²SCAN", "program": "dft", "energy_above_hull_meV_per_atom": 72, "magnetic_order": "none"}, "notes_on_the_results": {"notes": ["On their own k-mesh, these sums have 0.45 states per eV and atom at the Fermi level."]}, "run_times": {"this_property": ["r²SCAN single point with band energies, 3 runs (8 atoms, 7×7×7 k-mesh): from 8 s (bands at 29 k-points) to 12 s (bands at 145 k-points) on 4 vCPUs (AMD EPYC), summing to 29 s.", "r²SCAN single point with band energies, 8 runs (8 atoms, 7×7×7 k-mesh): from 6 s (bands at 320 k-points) to 16 s (bands at 2,456 k-points) on 16 vCPUs (AMD EPYC), summing to 62 s.", "BoltzTraP2, band interpolation and Boltzmann transport, 6 runs (8 atoms, 6 bands): from 13 s (29 irreducible k-points) to 91 s (2,456 irreducible k-points) on 4 vCPUs (Intel Xeon), summing to 2.8 min.", "Together these used 30 vCPU-minutes."]}}